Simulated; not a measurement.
{"formula": "Au4InBi2Sb", "space_group": "I4/mmm", "property": "plasma frequency and Fermi velocity", "method": {"name": "r²SCAN+rVV10", "program": "The DFT code and BoltzTraP2 26.3.1", "known_error": "In our tests on 28 metals, its plasma frequencies missed the measured ones by 13% in the median and were mostly too high, most of all in the magnets Fe and FeSn, at 1.7 and 2.6 times the measured."}, "notes": ["BoltzTraP2 interpolated the bands from 3564 irreducible k-points. The sums over the Fermi surface are at 300 K, without spin–orbit coupling. The plasma frequency is Drude's, unscreened. All electrons are taken to have one mean free path λ, which isn't calculated. Correlations that make electrons heavier are left out."], "structure": {"cell": {"a": 5.766, "c": 11.496}, "sites": [["Au", "4c", 0, 0.5, 0], ["Au", "4e", 0, 0, 0.2454], ["In", "2a", 0, 0, 0], ["Bi", "4d", 0, 0.5, 0.25], ["Sb", "2b", 0, 0, 0.5]], "relaxed_in": "r²SCAN+rVV10", "starting_structure": "a calculated one from the Alexandria database"}, "values": {"plasma_frequency_eV": 8.1, "rms_fermi_velocity_1e5_m_per_s": 11.6, "resistivity_times_mean_free_path_1e-16_ohm_m2": 9.28, "lowest_plasma_frequency_eV": 7.94, "highest_plasma_frequency_eV": 8.18, "resistivity_times_mean_free_path_along_best_axis_1e-16_ohm_m2": 9.13, "resistivity_times_mean_free_path_along_worst_axis_1e-16_ohm_m2": 9.6}, "ground_state": {"method": "r²SCAN+rVV10", "program": "dft", "energy_above_hull_meV_per_atom": 63, "magnetic_order": "none"}, "notes_on_the_results": {"notes": ["The plasma frequency is 8.18 eV in the ab plane and 7.94 along c, with a root mean square of 8.10. On their own k-mesh, these sums have 0.44 states per eV and atom at the Fermi level.", "The resistivity times λ is 9.13 × 10⁻¹⁶ Ω m² in the ab plane and 9.60 along c, with a harmonic mean of 9.28.", "The remaining notes are on the crystal's structure and ground state.", "The crystal's relaxation began in space group Fmmm with 8 atoms in the primitive cell, and ended within 0.03 Å of the higher symmetry of space group I4/mmm."]}, "run_times": {"this_property": ["r²SCAN+rVV10 single point with band energies, 11 runs (8 atoms, 245 k-points): from 9 s (bands at 79 k-points) to 87 s (bands at 1,188 k-points) on 16 vCPUs (AMD EPYC), summing to 5.6 min.", "BoltzTraP2, band interpolation and Boltzmann transport, 4 runs (8 atoms, 7 bands): from 13 s (183 irreducible k-points) to 20 s (503 irreducible k-points) on 4 vCPUs (AMD EPYC), summing to 67 s.", "BoltzTraP2, band interpolation and Boltzmann transport (8 atoms, 7 bands, 3,564 irreducible k-points): 51 s on 32 vCPUs (AMD EPYC).", "Together these used 2.0 vCPU-hours."]}}